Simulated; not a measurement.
{"formula": "K2Zn2Mo3O12", "space_group": "P2_1/c", "property": "band gap", "method": {"name": "HSE06, without phonons or spin–orbit coupling, but for the values that name the coupling", "program": "dft"}, "notes": ["HSE06's band edges were sought on its k-mesh, at points where the ground state's bands lie at or near their edges, and where its own levels pointed to a narrower gap. So a place that symmetry doesn't fix is usually taken from those bands, and is only rough.", "Coordinates of k are in the reciprocal axes of the conventional cell."], "structure": {"cell": {"a": 6.985, "b": 9.062, "c": 20.334, "beta": 108.45}, "sites": [["K", "4e", 0.1054, 0.1197, 0.2892], ["K", "4e", 0.2982, 0.524, 0.0982], ["Zn", "4e", 0.2288, 0.1377, 0.1364], ["Zn", "4e", 0.4368, 0.5968, 0.5624], ["Mo", "4e", 0.0848, 0.1639, 0.9653], ["Mo", "4e", 0.3006, 0.7203, 0.3985], ["Mo", "4e", 0.4445, 0.6819, 0.7255], ["O", "4e", 0.0371, 0.1939, 0.4062], ["O", "4e", 0.055, 0.6528, 0.355], ["O", "4e", 0.1367, 0.2438, 0.5459], ["O", "4e", 0.1413, 0.5489, 0.5601], ["O", "4e", 0.2819, 0.6798, 0.2324], ["O", "4e", 0.3012, 0.0661, 0.9596], ["O", "4e", 0.3199, 0.5085, 0.7155], ["O", "4e", 0.3275, 0.6093, 0.8637], ["O", "4e", 0.3335, 0.1871, 0.7006], ["O", "4e", 0.3389, 0.751, 0.4886], ["O", "4e", 0.4868, 0.2213, 0.8508], ["O", "4e", 0.4962, 0.6021, 0.3872]], "relaxed_in": "r²SCAN", "starting_structure": "a calculated one from the Materials Project"}, "values": {"band_gap_eV": 5.06, "gap_type": "indirect, but nearly direct", "valence_top_at": "near k = (0.22, 0.17, 0.11)", "conduction_bottom_at": "Γ", "least_direct_gap_eV": 5.08, "least_direct_gap_at": "Γ", "band_gap_with_spin_orbit_eV": 5.06}, "ground_state": {"method": "r²SCAN", "program": "dft", "energy_above_hull_meV_per_atom": 0, "band_gap_eV": 3.87, "magnetic_order": "none"}, "notes_on_the_results": {"notes": ["At their nearest, the two edges' k-points lie 0.25 Å⁻¹ apart.", "Spin–orbit coupling doesn't change the gap in r²SCAN on this structure, and so is taken not to change HSE06's."], "on_the_method": {"known_error": "In our tests on 35 oxides of early transition metals to which it gave over 4 eV, HSE06's gap was always wider than the measured one, mostly an edge of absorption, by 1.0 eV on average."}}, "run_times": {"this_property": ["HSE06 single point with band energies (76 atoms, 4 k-points, bands at 7 k-points): 3.4 min on 32 vCPUs (Intel Xeon).", "r²SCAN+SOC single point with band energies (76 atoms, 8 k-points, with a search for the band edges over many further k-points): 64 s on 16 vCPUs (AMD EPYC).", "Together these used 2.1 vCPU-hours.", "Of these, the runs added for a study of the band edges with spin–orbit coupling (methods run: r²SCAN+SOC) used 17 vCPU-minutes.", "A calculation may also rest on runs that weren't added for it."]}}